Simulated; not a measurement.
{"formula": "BaMgS2", "space_group": "Pnma", "property": "band gap", "method": {"name": "HSE06, without phonons or spin–orbit coupling, but for the values that name the coupling", "program": "dft", "known_error": "In our tests on 150 semiconductors to which it gave 1 to 4 eV, HSE06 missed the measured gap by 0.3 eV on average, and was up to about 1 eV too narrow in ionic ones."}, "structure": {"cell": {"a": 7.192, "b": 4.126, "c": 14.019}, "sites": [["Ba", "4c", 0.1885, 0.25, 0.1308], ["Mg", "4c", 0.2917, 0.25, 0.8666], ["S", "4c", 0.0515, 0.25, 0.7421], ["S", "4c", 0.2543, 0.25, 0.4584]], "relaxed_in": "r²SCAN+rVV10", "starting_structure": "a calculated one from the Open Quantum Materials Database"}, "values": {"band_gap_eV": 3.32, "gap_type": "direct", "valence_top_at": "Γ", "conduction_bottom_at": "Γ", "least_direct_gap_eV": 3.32, "band_gap_with_spin_orbit_eV": 3.31}, "ground_state": {"method": "r²SCAN+rVV10", "program": "dft", "energy_above_hull_meV_per_atom": 19, "band_gap_eV": 2.73, "magnetic_order": "none"}, "notes_on_the_results": {"notes": ["The gap with spin–orbit coupling is HSE06's, less the 0.01 eV that the coupling takes from the gap in r²SCAN on this structure."]}, "run_times": {"this_property": ["HSE06 single point with band energies (16 atoms, 30 k-points, bands at 4 k-points): 23 s on 16 vCPUs (AMD EPYC).", "r²SCAN single point, 2 runs (16 atoms): 11 s (24 k-points) and 24 s (96 k-points) on 4 vCPUs (AMD EPYC).", "r²SCAN single point with band energies (16 atoms, 24 k-points, bands at 44 k-points): 11 s on 16 vCPUs (AMD EPYC).", "r²SCAN single point with band energies (16 atoms, 24 k-points, bands at 4 k-points): 12 s on 4 vCPUs (AMD EPYC).", "r²SCAN+SOC single point with band energies (16 atoms, 24 k-points, with a search for the band edges over many further k-points): 24 s on 16 vCPUs (AMD EPYC).", "Together these used 19 vCPU-minutes.", "Of these, the runs added for a study of the band edges with spin–orbit coupling (methods run: r²SCAN, r²SCAN+SOC) used 12 vCPU-minutes.", "A calculation may also rest on runs that weren't added for it."]}}